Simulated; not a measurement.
{"formula": "Rb2Ba2US6", "space_group": "C2/m", "property": "spin–orbit splittings at the band edges", "method": {"name": "r²SCAN with spin–orbit coupling", "program": "dft", "known_error": "In our tests on 11 semiconductors with no atom heavier than tellurium, r²SCAN's split-off energies were typically 5% under the measured ones (in Carrier and Wei, arXiv:cond-mat/0403409), while its gaps are usually too narrow, and its spin splittings have had only one test against measurement (Sakano et al., arXiv:1205.3005)."}, "notes": ["The bands, and so the gap, were made self-consistent with spin–orbit coupling, with no atom moved.", "The crystal has an inversion, which with time reversal keeps every level twofold, so no band's spins are split.", "Coordinates of k are in the reciprocal axes of the conventional cell.", "The remaining notes are on the crystal's structure and ground state.", "The gap in r²SCAN+rVV10 is typically 20 to 30% too narrow, by our tests.", "With spin–orbit coupling a gap in r²SCAN+rVV10 is usually too narrow, so it needn't be nearer the real one than the gap without."], "structure": {"cell": {"a": 7.744, "b": 12.823, "c": 7.937, "beta": 109.13}, "sites": [["Rb", "4g", 0, 0.1782, 0], ["Ba", "4h", 0, 0.3381, 0.5], ["U", "2c", 0, 0, 0.5], ["S", "4i", 0.2019, 0, 0.3009], ["S", "8j", 0.2059, 0.1425, 0.6954]], "relaxed_in": "r²SCAN+rVV10", "starting_structure": "a calculated one from the Alexandria database"}, "values": {"r²SCAN_gap_without_the_coupling_eV": 1.24, "r²SCAN_gap_with_the_coupling_eV": 1.08, "valence_top_at": "zone-boundary point k = (0.5, 0.5, −0.5)", "conduction_bottom_at": "Γ", "valence_spin_splitting_meV": 0, "valence_spin_splitting_coefficient_α_eV_Å": 0, "conduction_spin_splitting_meV": 0, "conduction_spin_splitting_coefficient_α_eV_Å": 0}, "ground_state": {"method": "r²SCAN+rVV10", "program": "dft", "energy_above_hull_meV_per_atom": 66, "magnetic_order": "none"}, "notes_on_the_results": {"notes": ["Without the coupling, neither edge is a threefold level that lies clear of the other bands, so no split-off energy is given."]}, "run_times": {"this_property": ["r²SCAN single point, 2 runs (11 atoms): 14 s (96 k-points) and 16 s (3×3×3 k-mesh) on 4 vCPUs (Intel Xeon).", "r²SCAN single point with band energies (11 atoms, 3×3×3 k-mesh, bands at 73 k-points): 13 s on 16 vCPUs (Intel Xeon).", "r²SCAN single point with band energies, 2 runs (11 atoms, 3×3×3 k-mesh): 22 s (bands at 30 k-points) and 31 s (bands at 39 k-points) on 4 vCPUs (Intel Xeon).", "r²SCAN+SOC single point with band energies (11 atoms, 3×3×3 k-mesh, with a search for the band edges over many further k-points): 13 s on 16 vCPUs (Intel Xeon).", "Together these used 12 vCPU-minutes."]}}